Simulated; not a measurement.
{"formula": "Cr4RhIr", "space_group": "F-43m", "property": "magnetic ground state among collinear orders", "method": {"name": "r²SCAN", "program": "dft", "known_error": "On metals of V to Ni other than oxides and halides in our tests, it told rightly whether a magnet has a net moment or is an antiferromagnet in 82 of 96, made strong magnets' net moments 14% too large on average, and gave moments to 13 of 22 that have no magnetic order. Its competing phases and elements may have used any of our builds. Put on one zero, their energies agreed within 0.13 meV per atom in nine of ten, but about one magnetic run in fifty ended in another state."}, "notes": ["The values leave out spin–orbit coupling.", "r²SCAN puts the magnetic metals Cr, Fe and Co too low in energy beside many of their compounds, so one that has been made can seem unstable, most of all where that element is among its competing phases."], "structure": {"cell": {"a": 6.629}, "sites": [["Cr", "16e", 0.6271, 0.6271, 0.6271], ["Rh", "4a", 0, 0, 0], ["Ir", "4c", 0.25, 0.25, 0.25]], "relaxed_in": "r²SCAN", "starting_structure": "a calculated one from the Alexandria database"}, "values": {"magnetic_order": "none", "kind_of_order_is_decided_in_this_method": true, "net_moment_μB_per_formula_unit": 0.0}, "ground_state": {"method": "r²SCAN", "program": "dft", "energy_above_hull_meV_per_atom": 219}, "notes_on_the_results": {"notes": ["No lower state came from starting with parallel or opposed spins."]}}